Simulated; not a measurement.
{"formula": "Na2UTaO6", "space_group": "P4mm", "property": "Bader charges", "method": {"name": "r²SCAN+U (U = 1 eV on uranium), with Bader's analysis of the density", "program": "our DFT code", "known_error": "In our tests on over 100 crystals, our DFT code's and VASP's mean charges of an element differed by 0.01 e in the median, and by about 0.3 e at most, in perchlorates, where our DFT code's match a calculation with all the electrons."}, "notes": ["Sites are numbered by element in the order of the structure's list, and are given only where an element's atoms differ by 0.05 e or more.", "A Bader charge is not an oxidation state: in a salt it's usually smaller, and in an alloy it also counts how the atoms share the space.", "Our own script averages the atoms' charges, and gives any maximum of the density on a bond between two like atoms of a non-metal or metalloid to those atoms.", "The values leave out spin–orbit coupling.", "The remaining notes are on the crystal's structure and ground state.", "The ground state's moments on uranium are the spins alone, without the orbital moments that spin–orbit coupling brings. The real moments on uranium, and their order, may be quite different, or they may vanish.", "In our tests on UO₂, CeO₂ and CeF₃, the gap in r²SCAN+U was about 1 to 3 eV too narrow (against the measured gaps in Chen and Kaltsoyannis, J. Phys. Chem. C 126, 11426, 2022; Lukens et al., Chemical Science, 2023; and Itoh et al., Journal of Luminescence, 2009).", "With spin–orbit coupling a gap in r²SCAN+U is usually too narrow, so it needn't be nearer the real one than the gap without.", "r²SCAN+U can choose the wrong magnetic order, or give one to a crystal that really has none."], "values": {"mean_charges_e": {"Na": 0.9, "U": 2.86, "Ta": 2.99, "O": -1.28}, "charges_of_unlike_sites_e": {"O1": -1.24, "O2": -1.26, "O3": -1.29}, "mean_basin_volumes_Å3": {"Na": 9.6, "U": 15.3, "Ta": 9.5, "O": 16.2}}, "structure": {"cell": {"a": 5.779, "c": 4.227}, "sites": [["Na", "2c", 0.5, 0, 0], ["U", "1a", 0, 0, 0.3971], ["Ta", "1b", 0.5, 0.5, 0.4416], ["O", "1a", 0, 0, 0.8937], ["O", "1b", 0.5, 0.5, 0.8748], ["O", "4d", 0.2615, 0.2615, 0.3645]], "relaxed_in": "r²SCAN+U (U = 1 eV on uranium)", "starting_structure": "a calculated one from the Alexandria database"}, "ground_state": {"method": "r²SCAN+U", "program": "our DFT code", "energy_above_hull_meV_per_atom": 69, "magnetic_order": "antiferromagnetic"}, "run_times": {"this_property": ["Our DFT code, r²SCAN+U single point with Bader charges (20 atoms, 192 k-points, spin-polarised): 44 s on 16 vCPUs (Intel Xeon)."]}}